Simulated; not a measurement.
{"formula": "C11H14BrKN4O2Pt", "space_group": "C2/m", "property": "electric field gradients and quadrupole couplings", "method": {"name": "r²SCAN+rVV10", "program": "dft", "known_error": "In our tests on 74 crystals, 83 quadrupole couplings of various elements lay typically 10% from the measured ones, and within 25% four times in five, though small ones can be far off."}, "notes": ["The gradients are for atoms at rest. Vzz is the tensor's principal value of largest size. A coupling is the size of eQVzz/h, for the isotope's tabulated quadrupole moment Q (Stone, IAEA, INDC(NDS)-0833, 2021). A site's number counts its element's sites in the structure's order.", "Spin–orbit coupling is left out, which can move the gradients at and beside Pt. In our tests it moved some heavy elements' by next to nothing, and Bi's in Bi₂Se₃ by over half.", "Our tests had no ²H, and no ¹⁴N in a molecule. Where water or a CH₃, NH₃ or NH₄ group turns, a measured coupling is an average, and can be far smaller.", "The remaining notes are on the crystal's structure and ground state.", "In our tests on compounds of Rh, Ir, Pd, Pt or Au with oxygen or a halogen, the gap in r²SCAN+rVV10 was typically 30 to 50% narrower than HSE06's, which may itself be too wide."], "caution": "Some of these results are doubtful; see the notes after them.", "structure": {"cell": {"a": 10.271, "b": 17.853, "c": 8.005, "beta": 101.63}, "sites": [["K", "4i", 0.0079, 0, 0.2972], ["Pt", "4i", 0.3159, 0, 0.6512], ["C", "4i", 0.345, 0, 0.217], ["C", "8j", 0.0388, 0.3124, 0.8152], ["C", "8j", 0.0539, 0.4245, 0.2632], ["C", "8j", 0.138, 0.3638, 0.8409], ["C", "8j", 0.2061, 0.151, 0.5506], ["C", "8j", 0.2116, 0.3193, 0.2826], ["O", "8j", 0.1704, 0.0759, 0.5561], ["N", "8j", 0.0776, 0.3506, 0.2477], ["N", "8j", 0.0791, 0.4325, 0.7945], ["H", "4i", 0.2585, 0, 0.112], ["H", "4i", 0.3127, 0, 0.3403], ["H", "8j", 0.0393, 0.253, 0.8414], ["H", "8j", 0.1154, 0.1855, 0.5212], ["H", "8j", 0.2016, 0.2585, 0.2869], ["H", "8j", 0.2441, 0.3588, 0.8873], ["H", "8j", 0.2373, 0.3387, 0.5508], ["H", "8j", 0.2391, 0.1661, 0.8222], ["Br", "4g", 0, 0.1234, 0]], "relaxed_in": "r²SCAN+rVV10", "starting_structure": "a measured one from the Crystallography Open Database"}, "values": {"sites": {"K": {"Vzz_1e21_V_per_m2": 1.24, "asymmetry": 0.13, "isotope": "39K", "quadrupole_coupling_size_MHz": 1.81, "highest_NQR_line_MHz": 0.905}, "Pt": {"Vzz_1e21_V_per_m2": null}, "C1": {"Vzz_1e21_V_per_m2": -3.61, "asymmetry": 0.88}, "C2": {"Vzz_1e21_V_per_m2": -2.52, "asymmetry": 0.44}, "C3": {"Vzz_1e21_V_per_m2": -3.31, "asymmetry": 0.27}, "C4": {"Vzz_1e21_V_per_m2": -2.55, "asymmetry": 0.67}, "C5": {"Vzz_1e21_V_per_m2": 2.39, "asymmetry": 0.45}, "C6": {"Vzz_1e21_V_per_m2": 3.61, "asymmetry": 0.06}, "O": {"Vzz_1e21_V_per_m2": 15.6, "asymmetry": 0.6, "isotope": "17O", "quadrupole_coupling_size_MHz": 9.64, "highest_NQR_line_MHz": 2.72}, "N1": {"Vzz_1e21_V_per_m2": -5.32, "asymmetry": 0.16, "isotope": "14N", "quadrupole_coupling_size_MHz": 2.63, "highest_NQR_line_MHz": 2.08}, "N2": {"Vzz_1e21_V_per_m2": -6.27, "asymmetry": 0.22, "isotope": "14N", "quadrupole_coupling_size_MHz": 3.1, "highest_NQR_line_MHz": 2.49}, "H1": {"Vzz_1e21_V_per_m2": 2.58, "asymmetry": 0.08, "isotope": "2H", "quadrupole_coupling_size_MHz": 0.178, "highest_NQR_line_MHz": 0.137}, "H2": {"Vzz_1e21_V_per_m2": 2.37, "asymmetry": 0.05, "isotope": "2H", "quadrupole_coupling_size_MHz": 0.164, "highest_NQR_line_MHz": 0.125}, "H3": {"Vzz_1e21_V_per_m2": 2.77, "asymmetry": 0.11, "isotope": "2H", "quadrupole_coupling_size_MHz": 0.191, "highest_NQR_line_MHz": 0.149}, "H4": {"Vzz_1e21_V_per_m2": 2.63, "asymmetry": 0.06, "isotope": "2H", "quadrupole_coupling_size_MHz": 0.181, "highest_NQR_line_MHz": 0.139}, "H5": {"Vzz_1e21_V_per_m2": 2.71, "asymmetry": 0.08, "isotope": "2H", "quadrupole_coupling_size_MHz": 0.188, "highest_NQR_line_MHz": 0.144}, "H6": {"Vzz_1e21_V_per_m2": 2.72, "asymmetry": 0.11, "isotope": "2H", "quadrupole_coupling_size_MHz": 0.188, "highest_NQR_line_MHz": 0.146}, "H7": {"Vzz_1e21_V_per_m2": 2.55, "asymmetry": 0.05, "isotope": "2H", "quadrupole_coupling_size_MHz": 0.176, "highest_NQR_line_MHz": 0.134}, "H8": {"Vzz_1e21_V_per_m2": 2.63, "asymmetry": 0.07, "isotope": "2H", "quadrupole_coupling_size_MHz": 0.182, "highest_NQR_line_MHz": 0.14}, "Br": {"Vzz_1e21_V_per_m2": 1.26, "asymmetry": 0.2, "Vzz_axis": "towards a neighbouring H", "isotope": "79Br", "quadrupole_coupling_size_MHz": 9.37, "highest_NQR_line_MHz": 4.72}}}, "ground_state": {"method": "r²SCAN+rVV10", "program": "dft", "energy_above_hull_meV_per_atom": 220, "magnetic_order": "none"}, "notes_on_the_results": {"notes": ["In 10²¹ V/m², Vzz comes out as +43.3 (asymmetry 0.04) at Pt. That isn't given as a value, since it's what is left of large parts that cancel, on which our codes have disagreed.", "By Löwdin's projections, Br's p orbital along the axis of Vzz holds 1.91 electrons, and the two across it 1.92 each on average. These counts move charge from anions to cations, so they compare only between sites with like neighbours, and to about 0.03 electron. In our tests an imbalance of under 0.2 electron followed the gradient poorly.", "Where the asymmetry is near 1, Vzz's sign and axis say little."]}, "run_times": {"this_property": ["r²SCAN+rVV10 single point with electric field gradients (68 atoms, 75 k-points): 29 s on 16 vCPUs (AMD EPYC).", "r²SCAN+rVV10 single point (68 atoms, 75 k-points): 43 s on 16 vCPUs (AMD EPYC).", "Together these used 19 vCPU-minutes."]}}